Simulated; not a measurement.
{"formula": "MnFe15", "space_group": "Pm-3m", "property": "plasma frequency and Fermi velocity", "method": {"name": "r²SCAN", "program": "The DFT code and BoltzTraP2 26.3.1", "known_error": "In our tests on 28 metals, its plasma frequencies missed the measured ones by 13% in the median and were mostly too high, most of all in the magnets Fe and FeSn, at 1.7 and 2.6 times the measured."}, "notes": ["BoltzTraP2 interpolated the bands from 280 irreducible k-points. The sums over the Fermi surface are at 300 K, without spin–orbit coupling. The plasma frequency is Drude's, unscreened. All electrons are taken to have one mean free path λ, which isn't calculated. Correlations that make electrons heavier are left out.", "These are the figures of the magnetic order that is given, and can change much with that order.", "The remaining notes are on the crystal's structure and ground state.", "r²SCAN puts the magnetic metals Cr, Fe and Co too low in energy beside many of their compounds, so one that has been made can seem unstable, most of all where that element is among its competing phases.", "r²SCAN can give a metal moments that are too large, or that the real one lacks, and can choose the wrong order."], "structure": {"cell": {"a": 5.732}, "sites": [["Mn", "1a", 0, 0, 0], ["Fe", "1b", 0.5, 0.5, 0.5], ["Fe", "3c", 0, 0.5, 0.5], ["Fe", "3d", 0.5, 0, 0], ["Fe", "8g", 0.2528, 0.2528, 0.2528]], "relaxed_in": "r²SCAN", "starting_structure": "a guess, made by putting other elements into another crystal's structure, and relaxing or resizing it with learned potentials"}, "values": {"plasma_frequency_eV": 4.01, "rms_fermi_velocity_1e5_m_per_s": 3.92, "resistivity_times_mean_free_path_1e-16_ohm_m2": 13.3, "spin_polarisation_of_current_percent": 22}, "ground_state": {"method": "r²SCAN", "program": "dft", "energy_above_hull_meV_per_atom": 25, "magnetic_order": "ferrimagnetic"}, "notes_on_the_results": {"notes": ["The mean plasma frequency is 3.14 eV for the majority spin and 2.50 eV for the minority spin, which add in squares. In these sums the two spins have 0.21 and 0.26 states per eV and atom, with root-mean-square velocities of 4.62 and 3.27 × 10⁵ m/s. With one relaxation time, the current's spin polarisation is 22%, in favour of the majority spin."]}, "run_times": {"this_property": ["r²SCAN single point with band energies, 11 runs (16 atoms, 1,024 k-points, spin-polarised): from 27 s (bands at 28 k-points) to 52 s (bands at 140 k-points) on 16 vCPUs (AMD EPYC), summing to 7.1 min.", "BoltzTraP2, band interpolation and Boltzmann transport, 4 runs (16 atoms, 32 bands): from 7 s (28 irreducible k-points) to 16 s (280 irreducible k-points) on 4 vCPUs (AMD EPYC), summing to 45 s.", "Together these used 2.0 vCPU-hours."]}}